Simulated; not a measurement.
{"formula": "Y4Se5S", "space_group": "C2/m", "property": "orbital make-up of the electronic states", "method": {"name": "r²SCAN+rVV10, with Löwdin's projections of the states", "program": "our DFT code", "known_error": "In our tests on 61 crystals, our DFT code and VASP agreed within 0.05 eV on a centre and 1 point on a share nine times in ten, but another choice of orbitals often changes a share by 10 to 60% of itself, and typically moves a centre by 0.1 eV, or by 0.3 for an early metal's d and 0.7 for a metal's p."}, "notes": ["Our DFT code projects the states on free atoms' orbitals, made orthogonal by Löwdin's method, and our own script averages over energy, so counts and shares are approximate.", "A shell's centre is the mean energy of the middle 80% of its filled states, over all its element's atoms, and its marks are the means around their 10% and 90% points. Its count includes its share of the bonds, so a formally empty shell has one too.", "Energies are from the valence-band top, and states are counted down to −17 eV. A shell may have gaps between its marks, so its centre is a mean and needn't be a level. Weight in a distant band can pull a mark far out, and the centre too.", "The shares of the highest filled and the lowest empty state are means over any states that are degenerate with them. Those within 0.3 eV can differ, since a flatter band nearby can outweigh that state.", "The rest of the states lies in shells that aren't named, such as most elements' outer s, or in no orbital, as between the atoms. Most metals' empty p shells aren't projected on, so their neighbours' counts and shares take in part of that weight.", "The d shell of Y is wide enough to take in part of the neighbours' states, so its weight in the filled states can be too high.", "These states are calculated without spin–orbit coupling, which would split Se 4p."], "caution": "The crystal's structure or ground state is in some doubt; see the notes after the results.", "structure": {"cell": {"a": 17.724, "b": 4.054, "c": 8.066, "beta": 106.71}, "sites": [["Y", "4i", 0.1785, 0, 0.6216], ["Y", "4i", 0.4958, 0, 0.2426], ["Se", "2a", 0, 0, 0], ["Se", "4i", 0.3355, 0, 0.1547], ["Se", "4i", 0.3389, 0, 0.6412], ["S", "2c", 0, 0, 0.5]], "relaxed_in": "r²SCAN+rVV10", "starting_structure": "a calculated one from the Alexandria database"}, "values": {"filled_shells": {"Y 4d": {"electrons_per_atom": 1.8, "centre_eV": null, "lower_mark_eV": null, "upper_mark_eV": -1.1}, "Se 4p": {"electrons_per_atom": 4.7, "centre_eV": -1.9, "lower_mark_eV": -3.3, "upper_mark_eV": -0.7}, "S 3p": {"electrons_per_atom": 4.8, "centre_eV": -3.62, "lower_mark_eV": -4.4, "upper_mark_eV": -2.1}}, "shares_within_0.3_eV_of_the_valence_band_top_percent": {"Se 4p": 91, "Y 4d": 6, "S 3p": 2, "the rest": 2}, "shares_within_0.3_eV_of_the_conduction_band_bottom_percent": {"Y 4d": 92, "Se 4p": 3, "S 3p": 1, "the rest": 3}, "shares_of_the_highest_filled_state_percent": {"Se 4p": 98, "Y 4d": 1, "the rest": 1}, "shares_of_the_lowest_empty_state_percent": {"Y 4d": 96, "Se 4p": 1, "the rest": 3}}, "ground_state": {"method": "r²SCAN+rVV10", "program": "our DFT code", "energy_above_hull_meV_per_atom": 93, "magnetic_order": "none"}, "notes_on_the_results": {"notes": ["Part of Y 4d lies far down, among the s bands, which pull its lower mark down to −10.9 eV, and can pull its centre too, which comes out at −3.22 eV, so neither is given as a value.", "The remaining notes are on the crystal's structure and ground state.", "In r²SCAN+rVV10, a gap as narrow as this crystal's is often half the real one, or less."]}, "run_times": {"this_property": ["Our DFT code, r²SCAN+rVV10 single point with density of states (10 atoms, 256 k-points, 1,372-point k-mesh for the density of states): 46 s on 16 vCPUs (AMD EPYC)."]}}